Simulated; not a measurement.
{"conductor": "Mo (bcc)", "boundary": "Σ3 (111)[1-10] symmetric tilt boundary", "disorientation_deg": 60.0, "guest": "Ti", "series": ["The resistance that guests add to the Σ3 (111)[1-10] symmetric tilt boundary of Mo (bcc)", "The resistance that Ti adds to conductors' grain boundaries"], "method": "Landauer transmission at zero bias between two semi-infinite perfect crystals, from plane-wave PAW DFT in our DFT code, in r²SCAN, PBEsol and LAK (the meta-GGA of Lebeda, Aschebrock and Kümmel), all on one structure. The junction's potential comes from a slab of 53 atoms, with about 15 Å or more of each crystal, k-points that span 38 Å or more, a Gaussian smearing of 0.1 eV and no search for lower electronic states. Each crystal's potential comes from a bulk run of its own. The plane waves fade out smoothly around 450 eV in r²SCAN, 330 eV in PBEsol and 570 eV in LAK. The conductance per area, G, is averaged over the electrons' energies at 300 K, with the atoms at rest, and is summed over 1,450 inequivalent k-points in r²SCAN, which the program refined. With G₁ and G₂ the perfect crystals' ballistic conductances, the specific resistance is 1/G − (1/G₁ + 1/G₂)/2, a formula that takes the arriving electrons' directions to be randomised. 1 fΩ m² is 10⁻¹⁵ Ω m². Those sizes and methods are of the cell with 5.82 guests per nm². The clean boundary has the same cutoffs, in its own repeat.", "structure_found_by": "The clean boundary is flat, ordered and at 0 K. 2,861 trials on interatomic potentials, ranked by the learned potential PET-MAD, proposed its forms. r²SCAN relaxed the best in a periodic bicrystal, whose boundaries are about 14 Å apart, and this is the lowest that ended soundly, or the simplest that ties with it. It was then set between two perfect crystals at r²SCAN's lattice, which were held at the offset of that bicrystal's grains, and r²SCAN relaxed the 19 Å between them again, in a slab with about 7 Å or more of each. At 1.45 guests per nm², a learned potential proposed the guest's sites, r²SCAN relaxed 8 of them, and the lowest sound one was taken. Each denser cell starts from that site in a smaller repeat, with no new search, so it needn't be the lowest form at its coverage, and whether it would form wasn't calculated. Every cell was relaxed as a bicrystal with guests at one of its two boundaries, whose grains could part and slide, and then between perfect crystals as the clean one was. The guests are an ordered array, and not a random one. The dilute guest had no moment over 0.1 μB, so no cell has spin.", "tests": "On 15 ordered grain boundaries in 11 conductors, 25 Å of each crystal in the slab changed the resistance by at most 0.5%. Relaxing a region about 10 Å thicker around each of those boundaries changed its resistance by at most 2%. As a second code, SIESTA with TBtrans repeated 200 of our smaller ordered boundaries in PBEsol, on the same structures and by the same formula. Of those, 95 had a guest, and 183 were drawn at random. It gave no result on 2 more. Our DFT code's whole resistance differed from SIESTA's by a median 1.3%, and by at most 20%. In seven null tests, in which the guest was the host's own atom in a shaken supercell, the resistance came within 1.5% of the clean boundary's, and our margin for a real change is twice that. Without the refined run, what the guests add in the main method moved by a median 0.2% of the clean boundary's resistance, and by at most 3%, in 51 cells of 19 cases. A null test at copper's coherent twin was then 3.6% off, so without that run the margin is 7% at a boundary that reflects under a tenth.", "lab_check": "We found no usable measurement of what a known amount of an impurity adds to a boundary's resistance. On elemental metals' clean boundaries this method missed its lab check, as in earlier studies, since real polycrystals resisted up to several times as much.", "the_dilute_site": {"about": "In r²SCAN, PBEsol and RPBE, on r²SCAN's structures, scaled to each method's lattice, at a fixed length and at 0 K. A negative energy favours the boundary over the guest's lowest site in the bulk. In 20 tests, twice the area moved such an energy by about 0.04 eV on average (3 to 6% of the mean size), and by 0.2 eV at most. The lab check above isn't of these energies.", "sort": "in place of Mo", "distance_from_the_boundary's_plane_A": 1.78, "segregation_energy_eV": {"r²SCAN": 0.12, "PBEsol": 0.18, "RPBE": 0.13}}, "by_coverage": [{"guests_per_nm2": 1.45, "guests'_spacing_along_their_rows_and_between_those_A": [8.9, 7.7], "doubts": ["Some of these results are doubtful; see the notes after them."], "results": {"r²SCAN": {"specific_resistance_fOhm_m2": 0.777, "conductance_per_fOhm_m2": 0.6235, "perfect_crystal's_ballistic_conductance_per_fOhm_m2": 1.21, "percent_of_channels_reflected": 48.5, "program's_estimate_of_the_k_sum's_error_in_the_conductance_percent": 0.8}, "PBEsol": {"specific_resistance_fOhm_m2": 0.76, "conductance_per_fOhm_m2": 0.6417, "perfect_crystal's_ballistic_conductance_per_fOhm_m2": 1.25, "percent_of_channels_reflected": 48.8, "program's_estimate_of_the_k_sum's_error_in_the_conductance_percent": 0.8}, "LAK": {"specific_resistance_fOhm_m2": 0.807, "conductance_per_fOhm_m2": 0.5996, "perfect_crystal's_ballistic_conductance_per_fOhm_m2": 1.16, "percent_of_channels_reflected": 48.4, "program's_estimate_of_the_k_sum's_error_in_the_conductance_percent": 0.9}}, "clean_boundary's_specific_resistance_fOhm_m2": {"r²SCAN": 0.787, "PBEsol": 0.773, "LAK": 0.807}, "added_resistance_fOhm_m2": {"r²SCAN": -0.009, "PBEsol": -0.013, "LAK": 0.0}, "added_as_percent_of_the_clean": {"r²SCAN": -1, "PBEsol": -2, "LAK": 0}, "agreement": "The change is within our margin of 3% in every method.", "in_r²SCAN": {"guest's_neighbours_within_1.25_times_its_shortest_bonds_A": {"Mo": [2.69, 2.69, 2.71, 2.78, 2.78, 2.78, 2.88, 2.96, 3.21, 3.22, 3.22, 3.23, 3.23]}, "widening_over_the_clean_boundary_A": -0.01, "grains'_slide_from_the_start_A": 0.2, "largest_change_in_a_distance_under_3.5_A_from_the_start_A": 0.1, "guest's_Bader_charge_e": 1.21}, "notes_on_the_results": {"doubts": ["In r²SCAN and PBEsol and LAK this cell or the clean one lacks the second, refined self-consistent run, so their difference is less sure."]}}, {"guests_per_nm2": 2.91, "guests'_spacing_along_their_rows_and_between_those_A": [4.5, 7.7], "doubts": ["Some of these results are doubtful; see the notes after them."], "results": {"r²SCAN": {"specific_resistance_fOhm_m2": 0.804, "conductance_per_fOhm_m2": 0.6133, "perfect_crystal's_ballistic_conductance_per_fOhm_m2": 1.21, "percent_of_channels_reflected": 49.3, "program's_estimate_of_the_k_sum's_error_in_the_conductance_percent": 0.8}, "PBEsol": {"specific_resistance_fOhm_m2": 0.779, "conductance_per_fOhm_m2": 0.6341, "perfect_crystal's_ballistic_conductance_per_fOhm_m2": 1.25, "percent_of_channels_reflected": 49.4, "program's_estimate_of_the_k_sum's_error_in_the_conductance_percent": 0.8}, "LAK": {"specific_resistance_fOhm_m2": 0.847, "conductance_per_fOhm_m2": 0.5859, "perfect_crystal's_ballistic_conductance_per_fOhm_m2": 1.16, "percent_of_channels_reflected": 49.6, "program's_estimate_of_the_k_sum's_error_in_the_conductance_percent": 0.9}}, "clean_boundary's_specific_resistance_fOhm_m2": {"r²SCAN": 0.787, "PBEsol": 0.773, "LAK": 0.807}, "added_resistance_fOhm_m2": {"r²SCAN": 0.017, "PBEsol": 0.006, "LAK": 0.04}, "added_as_percent_of_the_clean": {"r²SCAN": 2, "PBEsol": 1, "LAK": 5}, "agreement": "The change is within our margin of 3% in some of the methods.", "in_r²SCAN": {"guest's_neighbours_within_1.25_times_its_shortest_bonds_A": {"Mo": [2.68, 2.69, 2.71, 2.77, 2.77, 2.79, 2.85, 2.96, 3.19, 3.2, 3.2, 3.25, 3.25]}, "widening_over_the_clean_boundary_A": 0.0, "grains'_slide_from_the_start_A": 0.26, "largest_change_in_a_distance_under_3.5_A_from_the_start_A": 0.13, "guest's_Bader_charge_e": 1.2}, "notes_on_the_results": {"doubts": ["In r²SCAN and PBEsol and LAK this cell or the clean one lacks the second, refined self-consistent run, so their difference is less sure."]}}, {"guests_per_nm2": 5.82, "guests'_spacing_along_their_rows_and_between_those_A": [4.5, 3.9], "doubts": ["Some of these results are doubtful; see the notes after them."], "results": {"r²SCAN": {"specific_resistance_fOhm_m2": 0.909, "conductance_per_fOhm_m2": 0.5766, "perfect_crystal's_ballistic_conductance_per_fOhm_m2": 1.21, "percent_of_channels_reflected": 52.4, "program's_estimate_of_the_k_sum's_error_in_the_conductance_percent": 0.7}, "PBEsol": {"specific_resistance_fOhm_m2": 0.849, "conductance_per_fOhm_m2": 0.6063, "perfect_crystal's_ballistic_conductance_per_fOhm_m2": 1.25, "percent_of_channels_reflected": 51.5, "program's_estimate_of_the_k_sum's_error_in_the_conductance_percent": 0.8}, "LAK": {"specific_resistance_fOhm_m2": 1.0, "conductance_per_fOhm_m2": 0.5369, "perfect_crystal's_ballistic_conductance_per_fOhm_m2": 1.16, "percent_of_channels_reflected": 53.8, "program's_estimate_of_the_k_sum's_error_in_the_conductance_percent": 0.8}}, "clean_boundary's_specific_resistance_fOhm_m2": {"r²SCAN": 0.787, "PBEsol": 0.773, "LAK": 0.807}, "added_resistance_fOhm_m2": {"r²SCAN": 0.122, "PBEsol": 0.077, "LAK": 0.195}, "added_as_percent_of_the_clean": {"r²SCAN": 16, "PBEsol": 10, "LAK": 24}, "agreement": "All 3 methods with a value have it raise the resistance, by 10% to 24%.", "in_r²SCAN": {"guest's_neighbours_within_1.25_times_its_shortest_bonds_A": {"Mo": [2.68, 2.68, 2.68, 2.75, 2.76, 2.76, 2.83, 2.92, 3.18, 3.18, 3.19, 3.24, 3.25]}, "widening_over_the_clean_boundary_A": 0.01, "grains'_slide_from_the_start_A": 0.31, "largest_change_in_a_distance_under_3.5_A_from_the_start_A": 0.14, "guest's_Bader_charge_e": 1.19}, "notes_on_the_results": {"doubts": ["The methods differ by more than twofold on what the guest adds, so its size is unsettled.", "In r²SCAN and PBEsol and LAK this cell or the clean one lacks the second, refined self-consistent run, so their difference is less sure."]}}], "the_boundary": {"about": "In r²SCAN, for the clean boundary in the periodic bicrystal. A bond joins atoms within 3.8 Å. An atom is disturbed if its neighbours lie, as a root mean square, over a tenth of the shortest bond from their places in either grain.", "lattice_constants_A": [3.151, 3.151, 3.151], "energy_J_m2": 2.026, "excess_volume_A3_per_A2": 0.26, "repeat's_area_A2": 17.2, "the_boundary's_plane_is": "no mirror or glide plane", "disturbed_atoms_per_nm2": 29.1, "net_bonds_missing_per_nm2": 23.3, "shortest_distances_A": {"bicrystal": {"Mo–Mo": 2.44}, "bulk": {"Mo–Mo": 2.73}}}, "structure_at_5.82_guests_per_nm2": {"guest's_place_among_the_atoms_between_counted_from_0": 12, "repeat_in_the_plane_A": [[4.4559, 0.0, 0.0], [2.2279, 3.8589, 0.0]], "lower_crystal": {"fills_the_heights_below_A": 4.231, "vectors_A": [[2.2279, -3.8589, 0.0], [4.4559, 0.0, 0.0], [2.2279, -1.2863, 0.9096]], "atoms_A": [["Mo", 1.125, 0.795, 6.505]]}, "atoms_between_A": [["Mo", 5.581, 3.367, 4.693], ["Mo", 3.353, 2.078, 5.589], ["Mo", 1.126, 0.79, 6.502], ["Mo", 5.582, 3.362, 7.407], ["Mo", 3.354, 2.076, 8.328], ["Mo", 1.126, 0.789, 9.238], ["Mo", 5.582, 3.345, 10.126], ["Mo", 3.354, 2.079, 11.069], ["Mo", 1.127, 0.783, 12.017], ["Mo", 5.582, 3.349, 12.668], ["Mo", 3.361, 1.791, 14.01], ["Mo", 5.595, 2.817, 15.045], ["Ti", 1.139, 0.241, 15.794], ["Mo", 3.368, 1.534, 16.792], ["Mo", 5.596, 2.82, 17.667], ["Mo", 1.14, 0.239, 18.621], ["Mo", 3.368, 1.521, 19.485], ["Mo", 5.596, 2.809, 20.426], ["Mo", 1.141, 0.234, 21.302], ["Mo", 3.369, 1.522, 22.233], ["Mo", 5.597, 2.806, 23.122]], "upper_crystal": {"fills_the_heights_above_A": 23.593, "vectors_A": [[-2.2279, 3.8589, 0.0], [-4.4559, 0.0, 0.0], [-2.2279, 1.2863, 0.9096]], "atoms_A": [["Mo", 5.597, 2.806, 20.41]]}}, "notes_on_the_results": {"doubts": ["In r²SCAN the guest hardly binds to this boundary, if at all, so it wouldn't gather there. Its site lies 1.8 Å from the plane."]}, "run_times": ["r²SCAN relaxation between two leads, in our DFT code, 2 runs (37 atoms): 53 to 71 s each on 16 vCPUs (AMD EPYC).", "r²SCAN relaxation of a bicrystal and its third vector, in our DFT code (120 atoms): 267 s on 32 vCPUs (Intel Xeon).", "r²SCAN relaxation of a bicrystal and its third vector, in our DFT code (120 atoms): 15 s on one H200.", "r²SCAN relaxation between two leads, in our DFT code, 2 runs (74 to 148 atoms): 83 to 281 s each on 32 vCPUs (AMD EPYC).", "r²SCAN transmission in our DFT code, 2 runs (106 to 212 atoms): 127 to 375 s each on one H100.", "PBEsol transmission in our DFT code, 2 runs (106 to 212 atoms): 141 to 307 s each on one H100.", "LAK transmission in our DFT code, 2 runs (106 to 212 atoms): 144 to 447 s each on one H100.", "r²SCAN transmission in our DFT code, 2 runs (53 atoms): 710 to 721 s each on 16 vCPUs (AMD EPYC).", "PBEsol transmission in our DFT code, 2 runs (53 atoms): 576 to 798 s each on 16 vCPUs (AMD EPYC).", "LAK transmission in our DFT code, 2 runs (53 atoms): 817 to 1,828 s each on 16 vCPUs (AMD EPYC).", "r²SCAN relaxation of a bicrystal and its third vector, in our DFT code, 4 runs (30 to 60 atoms): 35 to 162 s each on 16 vCPUs (AMD EPYC, Intel Xeon)."]}